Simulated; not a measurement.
{"material": "TaB on Si(111)", "family": "metallic compounds on silicon and germanium", "design": {"semiconductor": "Si", "face": "(111)", "contact": "TaB"}, "name": "TaB on Si(111)", "semiconductor": "Si", "semiconductor_face": "(111)", "contact": "TaB", "contact_structure": "relaxed from COD 2310099", "contact_space_group": "Cmcm", "spin": "none, so any magnetic order is left out", "terminating_element": null, "segregated_element": null, "method": "Periodic cells of alternating semiconductor and contact, each with two interfaces and its own orientation of the contact, which takes the strain. The learned potential PET-MAD chose each cell's endings and arrangement. Our DFT code then relaxed all but the semiconductor's middle in r²SCAN (PAW, 480 eV). A barrier joins r²SCAN's Fermi level to the bulk's HSE06 band edges through the electrostatic potential in that middle, with spin–orbit coupling in the valence edge. It and the interface energy are means of the cell's two interfaces. The interface energy is against the bulk semiconductor and the strained contact, whose strain energy is the learned potential's, at the chemical potentials given, which are in the middle of any range that is left free, and against the pure element for any added atoms. That with no reservoir has each cell at the potentials that favour it least, of those that the two crystals allow. A relaxation has settled once its forces are under 0.12 eV/Å and the next step promises under 0.03 eV, or once they are under 0.35 eV/Å and two steps have gained under 0.03 eV.", "check_against_measurements": {"summary": "This method failed its comparison with measurements on such contacts. Against published barriers of 12 compound contacts on Si and Ge, half of them sputtered nitrides and most with one reading, it was 0.30 eV off (root mean square). The difference between two contacts was 0.36 eV off, which is worse than the 0.26 eV of predicting none, and had the right sign in only 7 of 18 pairs that differ by 0.2 eV or more. Three of the nitrides, including the worst miss, had an amorphous layer at the interface, which the calculation lacks, but it fails without them too. SiGe and interface energies are unchecked. So these values are this method's, and aren't known to be a real contact's.", "properties": {}}, "notes": ["with one cell, the barrier is that of the arrangement found, and another search could give a different one", "every interface is clean and at 0 K; the search lets the outer 3 to 4 Å of each crystal mix, which for a reactive metal can take up most or all of the contact, as that may be only 11 Å thick", "the search is short and can miss the lowest arrangement, and the barriers have no image lowering or band bending", "the k-mesh is shifted to leave out the zone's centre, so states at a band's very edge aren't sampled; a negative barrier means that the Fermi level lies in the band, and its size is rough", "VASP supplied the band edges' small steps from the k-mesh to the true extrema, and the spin–orbit shift"], "electron_barrier_eV": 0.58, "hole_barrier_eV": 0.54, "hse06_band_gap_eV": 1.12, "interface_energy_J_per_m2": 1.86, "interface_energy_with_no_reservoir_J_per_m2": 1.86, "values_are": "means over the cells", "cells_without_a_result": 0, "barrier_standard_error_eV": 0.14, "barrier_standard_error_is": "from the 0.14 eV by which such a contact's cells usually scatter", "chemical_potentials_against_the_elements_eV": {"Si": 0.0, "Ta": -0.88, "B": -0.88}, "cells": [{"contact_face": "(010)", "contact_strains_percent": [1.6, 1.6], "area_angstrom2": 64.1, "formula": "B36Si72Ta36", "electron_barrier_eV": 0.58, "hole_barrier_eV": 0.54, "interface_energy_J_per_m2": 1.86, "k_mesh": [4, 4, 1], "largest_force_eV_per_angstrom": 0.093, "relaxation_settled": true, "thickest_mixed_layer_angstrom": 0.0, "contact_atoms": 72, "contact_atoms_over_3.6_angstrom_from_the_semiconductors": 38, "structure_from_the_learned_potential": {"lattice_angstrom": [[0.0, 6.662, 0.0], [-9.616, -3.331, 0.0], [0.366, 0.065, 35.144]], "species": ["Ta", "Ta", "Ta", "Ta", "Ta", "Ta", "B", "B", "B", "B", "B", "B", "B", "B", "B", "B", "B", "B", "Ta", "Ta", "Ta", "Ta", "Ta", "Ta", "Si", "Si", "Si", "Si", "Si", "Si", "Si", "Si", "Si", "Si", "Si", "Si", "Si", "Si", "Si", "Si", "Si", "Si", "Si", "Si", "Si", "Si", "Si", "Si", "Si", "Si", "Si", "Si", "Si", "Si", "Si", "Si", "Si", "Si", "Si", "Si", "Si", "Si", "Si", "Si", "Si", "Si", "Si", "Si", "Si", "Si", "Si", "Si", "Si", "Si", "Si", "Si", "Si", "Si", "Si", "Si", "Si", "Si", "Si", "Si", "Si", "Si", "Si", "Si", "Si", "Si", "Si", "Si", "Si", "Si", "Si", "Si", "Ta", "Ta", "Ta", "Ta", "Ta", "Ta", "B", "B", "B", "B", "B", "B", "B", "B", "B", "B", "B", "B", "Ta", "Ta", "Ta", "Ta", "Ta", "Ta", "Ta", "Ta", "Ta", "Ta", "Ta", "Ta", "B", "B", "B", "B", "B", "B", "B", "B", "B", "B", "B", "B", "Ta", "Ta", "Ta", "Ta", "Ta", "Ta"], "cartesian_positions_angstrom": [[-0.165, 1.642, -14.523], [-0.165, 4.97, -14.522], [-3.378, 1.642, -14.516], [-3.377, 4.97, -14.516], [-6.576, 1.64, -14.503], [-6.576, -1.69, -14.503], [-1.772, -0.028, -13.811], [-1.77, 3.306, -13.792], [-8.179, 3.304, -13.786], [-8.183, -0.025, -13.776], [-4.973, 3.305, -13.768], [-4.981, -0.027, -13.769], [-0.163, -0.026, -12.832], [-3.38, -0.025, -12.824], [-3.366, 3.305, -12.803], [-0.169, 3.304, -12.802], [-6.573, 3.306, -12.804], [-6.581, -0.025, -12.794], [-1.767, 1.607, -12.03], [-1.767, 5.006, -12.013], [-8.186, -1.704, -11.999], [-8.188, 1.656, -11.987], [-4.969, 1.639, -11.976], [-4.964, -1.689, -11.972], [-0.152, -0.02, -10.605], [-3.391, -0.022, -10.601], [-0.246, 3.302, -10.617], [-6.518, 3.307, -10.583], [-3.221, 3.296, -10.586], [-6.672, -0.03, -10.574], [-1.971, 3.297, -8.326], [-7.58, -0.024, -8.276], [-5.852, 3.311, -8.244], [-3.779, -0.019, -8.233], [-0.019, 6.648, -8.218], [-9.597, 1.065, -7.526], [-3.876, 4.419, -7.478], [-5.715, 1.103, -7.452], [-7.718, -2.221, -7.444], [-1.912, 1.116, -7.444], [-7.693, -2.221, -5.104], [-3.846, 4.442, -5.104], [-5.77, 1.11, -5.104], [0.0, 4.442, -5.104], [-1.923, 1.11, -5.104], [-5.77, -1.11, -4.318], [-1.923, 5.552, -4.318], [-3.846, 2.221, -4.318], [-7.693, 2.221, -4.318], [0.0, 2.221, -4.318], [-5.77, -1.11, -1.963], [-1.923, 5.552, -1.963], [-3.846, 2.221, -1.963], [-7.693, 2.221, -1.963], [0.0, 2.221, -1.963], [-3.846, 0.0, -1.178], [0.0, 6.662, -1.178], [-1.923, 3.331, -1.178], [-5.77, 3.331, -1.178], [-7.693, 0.0, -1.178], [-3.846, 0.0, 1.178], [0.0, 6.662, 1.178], [-1.923, 3.331, 1.178], [-5.77, 3.331, 1.178], [-7.693, 0.0, 1.178], [-1.923, 1.11, 1.963], [-7.693, -2.221, 1.963], [0.0, 4.442, 1.963], [-3.846, 4.442, 1.963], [-5.77, 1.11, 1.963], [-1.923, 1.11, 4.318], [-7.693, -2.221, 4.318], [0.0, 4.442, 4.318], [-3.846, 4.442, 4.318], [-5.77, 1.11, 4.318], [0.0, 2.221, 5.104], [-5.77, -1.11, 5.104], [-7.693, 2.221, 5.104], [-1.923, 5.552, 5.104], [-3.846, 2.221, 5.104], [-9.612, -1.111, 7.444], [-5.803, -1.108, 7.446], [-3.8, 2.231, 7.453], [-1.974, 5.571, 7.468], [-7.689, 2.268, 7.532], [-7.717, 0.014, 8.222], [-1.862, 3.353, 8.232], [-3.938, 0.022, 8.237], [-5.67, 3.358, 8.278], [-0.081, 0.034, 8.308], [-4.713, 3.366, 10.574], [-1.257, 0.041, 10.582], [-4.56, 0.027, 10.59], [-7.876, 3.369, 10.619], [-1.436, 3.357, 10.603], [-7.805, 0.027, 10.611], [-3.0, 5.03, 11.967], [-3.006, 1.697, 11.969], [-6.221, 1.682, 11.988], [-6.219, -1.616, 11.999], [-9.417, 1.665, 12.005], [-9.418, -1.601, 12.022], [-4.614, 3.365, 12.793], [-1.4, 0.034, 12.8], [-7.819, 3.366, 12.804], [-4.607, 0.033, 12.807], [-1.414, 3.364, 12.821], [-7.814, 0.034, 12.831], [-3.014, 3.366, 13.766], [-3.006, 0.034, 13.766], [-6.216, 3.364, 13.775], [-6.212, 0.036, 13.788], [-9.419, 3.364, 13.786], [-9.422, 0.036, 13.806], [-4.608, 1.701, 14.503], [-4.607, 5.031, 14.503], [-1.409, 5.033, 14.512], [-1.41, 1.699, 14.512], [-7.813, 1.702, 14.52], [-7.813, -1.632, 14.521], [-3.009, 0.037, 16.326], [-3.01, 3.368, 16.327], [-6.211, 0.037, 16.331], [-6.211, 3.368, 16.328], [-9.419, 0.037, 16.333], [-9.419, 3.368, 16.329], [-4.611, 5.033, 17.046], [-4.611, 1.702, 17.046], [-7.815, -1.629, 17.049], [-7.815, 1.702, 17.048], [-1.407, 1.703, 17.044], [-1.407, 5.033, 17.044], [-3.009, 5.034, 18.093], [-3.009, 1.703, 18.093], [-6.212, -1.629, 18.098], [-6.212, 1.703, 18.098], [-9.418, -1.629, 18.095], [-9.418, 1.703, 18.096], [-4.61, 3.368, 18.814], [-4.61, 0.037, 18.814], [-7.812, 3.368, 18.812], [-7.812, 0.037, 18.815], [-1.406, 0.037, 18.808], [-1.406, 3.368, 18.811]]}, "structure_relaxed_in_r2scan": {"lattice_angstrom": [[0.0, 6.662, 0.0], [-9.616, -3.331, 0.0], [0.367, 0.146, 35.163]], "species": ["Ta", "Ta", "Ta", "Ta", "Ta", "Ta", "B", "B", "B", "B", "B", "B", "B", "B", "B", "B", "B", "B", "Ta", "Ta", "Ta", "Ta", "Ta", "Ta", "Si", "Si", "Si", "Si", "Si", "Si", "Si", "Si", "Si", "Si", "Si", "Si", "Si", "Si", "Si", "Si", "Si", "Si", "Si", "Si", "Si", "Si", "Si", "Si", "Si", "Si", "Si", "Si", "Si", "Si", "Si", "Si", "Si", "Si", "Si", "Si", "Si", "Si", "Si", "Si", "Si", "Si", "Si", "Si", "Si", "Si", "Si", "Si", "Si", "Si", "Si", "Si", "Si", "Si", "Si", "Si", "Si", "Si", "Si", "Si", "Si", "Si", "Si", "Si", "Si", "Si", "Si", "Si", "Si", "Si", "Si", "Si", "Ta", "Ta", "Ta", "Ta", "Ta", "Ta", "B", "B", "B", "B", "B", "B", "B", "B", "B", "B", "B", "B", "Ta", "Ta", "Ta", "Ta", "Ta", "Ta", "Ta", "Ta", "Ta", "Ta", "Ta", "Ta", "B", "B", "B", "B", "B", "B", "B", "B", "B", "B", "B", "B", "Ta", "Ta", "Ta", "Ta", "Ta", "Ta"], "cartesian_positions_angstrom": [[-0.175, 1.581, -14.529], [-0.176, 4.914, -14.528], [-3.401, 1.578, -14.532], [-3.398, 4.916, -14.531], [-6.594, 1.586, -14.489], [-6.591, -1.749, -14.49], [-1.79, -0.086, -13.855], [-1.789, 3.249, -13.809], [-8.191, 3.25, -13.766], [-8.202, -0.082, -13.765], [-4.986, 3.249, -13.764], [-4.995, -0.085, -13.766], [-0.182, -0.084, -12.845], [-3.398, -0.086, -12.84], [-3.376, 3.252, -12.83], [-0.198, 3.25, -12.818], [-6.598, 3.249, -12.796], [-6.58, -0.076, -12.789], [-1.794, 1.508, -12.074], [-1.792, 4.986, -12.057], [-8.218, -1.746, -11.972], [-8.221, 1.594, -11.969], [-4.957, 1.593, -11.968], [-4.967, -1.76, -11.953], [-0.193, -0.072, -10.607], [-3.399, -0.075, -10.593], [-0.476, 3.221, -10.584], [-6.531, 3.234, -10.56], [-3.019, 3.246, -10.522], [-6.646, -0.072, -10.566], [-1.932, 3.282, -8.302], [-7.551, -0.037, -8.302], [-5.84, 3.292, -8.261], [-3.755, -0.035, -8.246], [-0.007, 6.634, -8.248], [-9.573, 1.057, -7.526], [-3.847, 4.402, -7.476], [-5.696, 1.084, -7.453], [-7.701, -2.238, -7.455], [-1.89, 1.095, -7.432], [-7.693, -2.221, -5.104], [-3.846, 4.442, -5.104], [-5.77, 1.11, -5.104], [0.0, 4.442, -5.104], [-1.923, 1.11, -5.104], [-5.77, -1.11, -4.318], [-1.923, 5.552, -4.318], [-3.846, 2.221, -4.318], [-7.693, 2.221, -4.318], [0.0, 2.221, -4.318], [-5.77, -1.11, -1.963], [-1.923, 5.552, -1.963], [-3.846, 2.221, -1.963], [-7.693, 2.221, -1.963], [0.0, 2.221, -1.963], [-3.846, 0.0, -1.178], [0.0, 6.662, -1.178], [-1.923, 3.331, -1.178], [-5.77, 3.331, -1.178], [-7.693, 0.0, -1.178], [-3.846, 0.0, 1.178], [0.0, 6.662, 1.178], [-1.923, 3.331, 1.178], [-5.77, 3.331, 1.178], [-7.693, 0.0, 1.178], [-1.923, 1.11, 1.963], [-7.693, -2.221, 1.963], [0.0, 4.442, 1.963], [-3.846, 4.442, 1.963], [-5.77, 1.11, 1.963], [-1.923, 1.11, 4.318], [-7.693, -2.221, 4.318], [0.0, 4.442, 4.318], [-3.846, 4.442, 4.318], [-5.77, 1.11, 4.318], [0.0, 2.221, 5.104], [-5.77, -1.11, 5.104], [-7.693, 2.221, 5.104], [-1.923, 5.552, 5.104], [-3.846, 2.221, 5.104], [-9.574, -1.1, 7.432], [-5.77, -1.099, 7.449], [-3.767, 2.242, 7.456], [-1.925, 5.582, 7.471], [-7.648, 2.272, 7.534], [-7.686, 0.02, 8.247], [-1.819, 3.359, 8.247], [-3.907, 0.028, 8.258], [-5.619, 3.368, 8.303], [-0.012, 0.043, 8.298], [-4.698, 3.411, 10.563], [-1.063, 0.085, 10.521], [-4.578, 0.06, 10.558], [-8.113, 3.417, 10.59], [-1.439, 3.39, 10.589], [-7.844, 0.045, 10.609], [-3.005, 5.066, 11.959], [-2.999, 1.715, 11.953], [-6.255, 1.732, 11.961], [-6.259, -1.594, 11.985], [-9.444, 1.664, 12.052], [-9.446, -1.526, 12.075], [-4.62, 3.393, 12.789], [-1.413, 0.065, 12.827], [-7.851, 3.396, 12.816], [-4.634, 0.061, 12.792], [-1.436, 3.401, 12.833], [-7.833, 0.071, 12.843], [-3.03, 3.394, 13.761], [-3.02, 0.066, 13.76], [-6.234, 3.396, 13.766], [-6.226, 0.072, 13.766], [-9.438, 3.397, 13.808], [-9.438, 0.072, 13.85], [-4.624, 1.727, 14.49], [-4.625, 5.061, 14.487], [-1.433, 5.061, 14.526], [-1.43, 1.738, 14.526], [-7.825, 1.734, 14.529], [-7.822, -1.596, 14.528], [-3.029, 0.067, 16.331], [-3.028, 3.397, 16.335], [-6.226, 0.066, 16.337], [-6.225, 3.394, 16.33], [-9.431, 0.062, 16.345], [-9.431, 3.394, 16.342], [-4.627, 5.061, 17.055], [-4.626, 1.731, 17.055], [-7.828, -1.602, 17.065], [-7.827, 1.728, 17.066], [-1.421, 1.731, 17.058], [-1.421, 5.061, 17.057], [-3.024, 5.062, 18.095], [-3.023, 1.731, 18.094], [-6.226, -1.603, 18.105], [-6.226, 1.73, 18.106], [-9.43, -1.602, 18.104], [-9.431, 1.73, 18.104], [-4.629, 3.397, 18.828], [-4.626, 0.064, 18.822], [-7.824, 3.394, 18.826], [-7.823, 0.062, 18.834], [-1.421, 0.066, 18.816], [-1.42, 3.397, 18.818]]}}], "run_times": ["structure search with the learned potential PET-MAD, 4 runs (118 to 148 atoms): 796 to 1,343 s each on 16 vCPUs (AMD EPYC, Intel Xeon).", "r²SCAN relaxation in our DFT code (144 atoms): 223 s on 16 vCPUs (AMD EPYC).", "r²SCAN single point in our DFT code (144 atoms): 309 s on 16 vCPUs (AMD EPYC)."]}